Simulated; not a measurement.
{"formula": "ScZrW4", "space_group": "F-43m", "property": "orbital make-up of the electronic states", "method": {"name": "r²SCAN, with Löwdin's projections of the states", "program": "our DFT code", "known_error": "In our tests on 61 crystals, our DFT code and VASP agreed within 0.05 eV on a centre and 1 point on a share nine times in ten, but another choice of orbitals often changes a share by 10 to 60% of itself, and typically moves a centre by 0.1 eV, or by 0.3 for an early metal's d and 0.7 for a metal's p."}, "notes": ["Our DFT code projects the states on free atoms' orbitals, made orthogonal by Löwdin's method, and our own script averages over energy, so counts and shares are approximate.", "A shell's centre is the mean energy of the middle 80% of its filled states, over all its element's atoms, and its marks are the means around their 10% and 90% points. Its count includes its share of the bonds, so a formally empty shell has one too.", "Energies are from the Fermi level, and states are counted down to −17 eV. A shell may have gaps between its marks, so its centre is a mean and needn't be a level. Weight in a distant band can pull a mark far out, and the centre too.", "Densities of states are of both spins, and are converged to about 5%, except beside narrow peaks and in dips. Those at the Fermi level are averaged over about 0.1 eV, so beside a steep edge they take in its tail.", "The rest of the states lies in shells that aren't named, such as most elements' outer s, or in no orbital, as between the atoms. Most metals' empty p shells aren't projected on, so their neighbours' counts and shares take in part of that weight.", "The d shell of Sc is wide enough to take in part of the neighbours' states, so its weight in the filled states and at the Fermi level can be too high.", "These states are calculated without spin–orbit coupling, which would split W 5d."], "values": {"filled_shells": {"Sc 3d": {"electrons_per_atom": 1.7, "centre_eV": -1.27, "lower_mark_eV": -3.7, "upper_mark_eV": -0.2}, "Zr 4d": {"electrons_per_atom": 3.0, "centre_eV": -1.41, "lower_mark_eV": -3.8, "upper_mark_eV": -0.2}, "W 5d": {"electrons_per_atom": 5.0, "centre_eV": -2.09, "lower_mark_eV": -4.0, "upper_mark_eV": -0.6}}, "states_at_the_fermi_level_per_eV_per_atom": 0.61, "mean_states_per_eV_per_atom_in_ranges_from_the_fermi_level": {"−1.5 to 0 eV": 1.27, "−0.3 to 0 eV": 0.93, "0 to 0.3 eV": 0.5, "0 to 1.5 eV": 0.49}, "shares_at_the_fermi_level_percent": {"W 5d": 44, "Zr 4d": 22, "Sc 3d": 17, "the rest": 18}, "states_at_the_fermi_level_per_eV_per_atom_of_its_element": {"Sc 3d": 0.62, "Zr 4d": 0.81, "W 5d": 0.4}}, "structure": {"cell": {"a": 7.615}, "sites": [["Sc", "4a", 0, 0, 0], ["Zr", "4c", 0.25, 0.25, 0.25], ["W", "16e", 0.6253, 0.6253, 0.6253]], "relaxed_in": "r²SCAN", "starting_structure": "a calculated one from the Alexandria database"}, "ground_state": {"method": "r²SCAN", "program": "our DFT code", "energy_above_hull_meV_per_atom": 37, "magnetic_order": "none"}, "notes_on_the_results": {"notes": ["Within 1.5 eV of the Fermi level the density of states, per eV and atom and averaged over about 0.1 eV, is highest (1.65) at −0.60 eV. It stays above half of that from −2.38 to −0.12 eV, which reaches beyond those 1.5 eV. Within 1.5 eV of the Fermi level it is lowest (0.35) at +0.55 eV."]}, "run_times": {"this_property": ["Our DFT code, r²SCAN single point with density of states (6 atoms, 8×8×8 k-mesh, 15×15×15 k-mesh for the density of states): 26 s on 4 vCPUs (AMD EPYC)."]}}